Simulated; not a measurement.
{"formula": "Cr5MnCo6", "space_group": "Cmmm", "property": "magnetocrystalline anisotropy and orbital moments", "method": {"name": "r²SCAN with spin–orbit coupling, in the projected form, by second variation, summed by tetrahedra, without the spins' canting", "program": "dft", "known_error": "On 20 ferromagnetic metals in our tests, given their measured structures and orders, it had the measured easy direction for 16 and the anisotropy constant within a factor of two for 10, but another order can reverse its sign. r²SCAN has no unique form for spins that can tilt. On 60 random magnets with small cells, in the DFT code but with smearing, older PAW data and coarser k-meshes, the spin–orbit part in its multicollinear form, which we trust less, differed from the projected form's by a median of 21%, and had the other sign for 6."}, "notes": ["These values belong to the calculated collinear order, which may well not be the real one, and another order would have others.", "The anisotropy field is 2K/M, the magnetic hardness is √(K/μ₀M²), and the bound on the energy product is for a coercivity as large as that field.", "The anisotropy is for 0 K, and includes the dipolar energy. We haven't tested the orbital moments against measurements.", "An element's sites are numbered as they come in the structure.", "The remaining notes are on the crystal's structure and ground state.", "r²SCAN puts the magnetic metals Cr, Fe and Co too low in energy beside many of their compounds, so one that has been made can seem unstable, most of all where that element is among its competing phases.", "r²SCAN can give a metal moments that are too large, or that the real one lacks, and can choose the wrong order."], "caution": "Some of these results are doubtful; see the notes after them.", "values": {"anisotropy_constant_MJ_per_m3": 0.049, "anisotropy_energy_meV_per_magnetic_atom": 0.0035, "easy_axis": "a", "hard_axis": "b", "direction_is_clear_of_the_k_point_error": true, "anisotropy_field_T": 0.076, "magnetic_hardness_parameter": 0.15, "bound_on_the_energy_product_kJ_per_m3": 94, "spin_magnetisation_T": 1.63, "orbital_moments_μB": {"spins along a": {"Cr1": -0.002, "Cr2": -0.002, "Cr3": -0.008, "Mn": 0.013, "Co1": 0.036, "Co2": 0.034}, "spins along c": {"Cr1": -0.002, "Cr2": -0.001, "Cr3": -0.006, "Mn": 0.013, "Co1": 0.035, "Co2": 0.034}}}, "structure": {"cell": {"a": 4.008, "b": 12.026, "c": 5.681}, "sites": [["Cr", "2a", 0, 0, 0], ["Cr", "4i", 0, 0.3327, 0], ["Cr", "4j", 0, 0.3317, 0.5], ["Mn", "2d", 0, 0, 0.5], ["Co", "4l", 0, 0.5, 0.248], ["Co", "8n", 0, 0.1666, 0.2476]], "relaxed_in": "r²SCAN", "starting_structure": "a calculated one from the Alexandria database"}, "ground_state": {"method": "r²SCAN", "program": "dft", "energy_above_hull_meV_per_atom": 168, "magnetic_order": "ferromagnetic"}, "notes_on_the_results": {"notes": ["Spin–orbit coupling is added to the collinear state by second variation. In r²SCAN the spin moments within atomic spheres are Cr1 1.59, Cr2 1.66, Cr3 1.84, Mn 3.17, Co1 1.30, Co2 1.27 μB. The magnetic atoms are taken to be those of Cr1, Cr2, Cr3, Mn, Co1 and Co2.", "The easiest direction is a. Spins along c cost 0.0035 meV per magnetic atom more, and along b, the hardest, 0.0118. The barrier between the first two is K = 0.049 MJ/m³, to within about 0.016 from the k-points and how they are summed.", "In meV per magnetic atom, the energy along c less that along a is made of +0.0032 from spin–orbit coupling in second variation with smearing, −0.0003 from removing the smearing and +0.0005 from the dipolar fields between the atoms (without a sample's shape). Half the change in each element's spin–orbit energy is Cr +0.0077, Mn +0.0018, Co −0.0063. That splits what two elements cause together equally between them, and would add up to the first part if second order were exact.", "Orbital moments are means over a site's atoms, projected on orthogonalised (Löwdin) atomic orbitals, in second variation, and positive where parallel to the atom's spin.", "The elements' parts nearly cancel, so second variation may be far off a self-consistent result.", "The dipolar part is summed over the spin density of the run without spin–orbit coupling. It leaves out each atom's field on itself, taking an atom to be all the points that lie nearest to it.", "In its projected form, r²SCAN sees the spin density only along the direction that is being tested, so a tilt of the spins away from that direction has no exchange field. Symmetry lets the spins cant when they lie along some of these directions. The projected form leaves out the energy of that canting, which can exceed the whole anisotropy, and reverse its sign.", "The finest k-mesh has 2,592 points. The directions' energies are summed on it by tetrahedra, which have no smearing but converge more slowly with the k-mesh. The density, the spin and orbital moments and the elements' shares have a Gaussian smearing of 0.1 eV. The PAW data and the cutoff, of 561 eV, are the defaults of the DFT code.", "The remaining notes are on the crystal's structure and ground state.", "The crystal's relaxation moved far from the starting structure.", "The crystal's relaxation began in space group P2/m with 12 atoms in the primitive cell, and ended within 0.03 Å of the higher symmetry of space group Cmmm."]}, "run_times": {"this_property": ["r²SCAN single point (12 atoms, 324 k-points, spin-polarised): 2.5 min on 8 vCPUs (Intel Xeon).", "NumPy and SciPy, dipolar sum over the spin density: 12 s on 8 vCPUs (Intel Xeon).", "r²SCAN single point with force-theorem magnetic anisotropy, continued from the converged state (12 atoms, 324 k-points, 2,592-point k-mesh for the non-self-consistent bands, spin-polarised): 15 min on 8 vCPUs (Intel Xeon).", "Together these used 2.4 vCPU-hours."]}}